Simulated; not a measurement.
{"formula": "PuIr3B2", "space_group": "P6/mmm", "property": "relaxed structure and formation energy", "method": {"name": "r²SCAN", "program": "dft", "known_error": "On compounds of Pa to Cm in our tests, with or without rVV10, it missed over 50 measured formation enthalpies by 0.07 to 0.08 eV per atom and 147 volumes by 2.2% on average."}, "notes": ["A learned potential took the relaxation's first steps, and DFT finished it. No distortion of lower symmetry was looked for, except any that an order of spins or orbitals brings, so the crystal may be unstable against one.", "The values with spin–orbit coupling rest on a further run, with no atom moved and the spins started along c. All the others leave it out. With Pa to Cm we haven't tested the coupling's effect on the formation energy against measurement, and it can differ much between functionals and between programs.", "The hull is built from a list of measured and predicted phases of these elements, in the same method. Most of those were relaxed by a learned potential and then loosely by DFT, which in a few left the potential's cell as it was.", "In our tests the cohesive energies of 22 transition metals missed by 0.4 eV per atom on average, and a compound carries its elements' errors in proportion.", "In our tests the cohesive energies of Th to Cm missed by up to 1 eV per atom.", "The density takes Pu's mass number as 244.", "The states at the Fermi level are averaged over about 0.1 eV.", "Our list of phases has no other structure of this formula, so none was compared.", "A partly filled 5f shell has several states in r²SCAN, and a calculation can end in one that is up to 0.1 eV per atom above the lowest, with another gap and another ranking of the magnetic orders. In our tests, r²SCAN's volumes for metals with moments on plutonium ran from 6% too small to 10% too large.", "The moments on plutonium are the spins alone, without the orbital moment, which opposes the spin and is usually as large or larger. The real moments on plutonium, and their order, may be quite different, and in many such metals they vanish. With five 5f electrons plutonium's real moment is about 1 μB at most, and with six it is zero, so a larger spin here doesn't mean a larger real moment.", "Plutonium has no stable isotope, so this crystal is radioactive.", "DFT can miss strong correlation in the 5f bands of plutonium, so the real states at the Fermi level may be quite different.", "r²SCAN can give a metal moments that are too large, or that the real one lacks, and can choose the wrong order."], "caution": "Some of these results are doubtful; see the notes after them.", "structure": {"cell": {"a": 5.68, "c": 2.893}, "sites": [["Pu", "1a", 0, 0, 0], ["Ir", "3g", 0.5, 0, 0.5], ["B", "2c", "1/3", "2/3", 0]], "relaxed_in": "r²SCAN", "before_relaxation": {"source": "a calculated one from the Materials Project", "space_group": "P6/mmm", "cell": {"a": 5.48, "c": 3.125}, "sites": [["Pu", "1a", 0, 0, 0], ["Ir", "3g", 0.5, 0, 0.5], ["B", "2c", "1/3", "2/3", 0]]}}, "values": {"formation_energy_eV_per_atom": -0.674, "energy_above_hull_meV_per_atom": 0, "cohesive_energy_eV_per_atom": 6.84, "band_gap_eV": 0.0, "states_at_fermi_level_per_eV_per_atom": 0.32, "unenhanced_sommerfeld_coefficient_mJ_per_K2_per_mol_of_atoms": 0.76, "density_g_per_cm3": 17.3, "volume_Å3_per_atom": 13.47, "magnetic_order": "antiferromagnetic", "kind_of_order_is_decided_in_this_method": true, "net_moment_μB_per_formula_unit": 0.0, "formation_energy_with_spin_orbit_eV_per_atom": -0.649, "band_gap_with_spin_orbit_eV": 0.0, "states_at_fermi_level_with_spin_orbit_per_eV_per_atom": 0.66, "dimensions_of_bonding": 3, "is_polar": false, "nearest_neighbours_Å": {"Ir–B": 2.19, "Pu–Pu": 2.89}, "neighbours": {"Pu": "2 Pu at 2.89 Å (180° apart) and 12 Ir at 3.19 Å", "Ir": "4 B at 2.19 Å, 6 Ir (4 at 2.84 and 2 at 2.89 Å) and 4 Pu at 3.19 Å", "B": "6 Ir at 2.19 Å [BIr₆ trigonal prism]"}, "lowest_mixture_of_other_formulas": [{"formula": "Pu2Ir5B4", "space_group": "Fmmm", "share_of_atoms": 0.917, "formation_energy_eV_per_atom": -0.731, "structure_is_from": "OQMD"}, {"formula": "Ir", "share_of_atoms": 0.083}], "energy_above_that_mixture_meV_per_atom": -3}, "notes_on_the_results": {"notes": ["The formation energy is relative to distorted δ-Pu (not its usual form, antiferromagnetic in r²SCAN, unlike the real metal), fcc Ir and α-rhombohedral B.", "The relaxed crystal is itself among the listed phases, one from the Materials Project, and the Materials Project or the COD lists a sample in its space group.", "Spin–orbit coupling's change in the states at the Fermi level is so large that it may come from a sharp peak in the density of states, and is then unreliable."]}, "run_times": {"relaxation_and_ground_state": ["r²SCAN single point, 17 runs (spin-polarised): from 7 s (6 atoms, 637 k-points, light settings) to 6.2 min (12 atoms, 1,224 k-points) on 4 vCPUs, summing to 16 min.", "r²SCAN single point, 6 runs (spin-polarised): from 9 s (12 atoms, 336 k-points, light settings) to 85 s (24 atoms, 612 k-points) on 16 vCPUs, summing to 3.5 min.", "r²SCAN relaxation (6 atoms, 637 k-points, spin-polarised, 6 steps): 52 s on 4 vCPUs (Intel Xeon 6975P-C).", "r²SCAN relaxation, 2 runs (12 atoms, spin-polarised): 23 s (240 k-points, 5 steps) and 2.0 min (245 k-points, 11 steps) on 16 vCPUs.", "r²SCAN relaxation, 2 runs (spin-polarised, 5 steps): 46 s (12 atoms, 1,224 k-points) and 63 s (24 atoms, 612 k-points) on one H100 GPU.", "r²SCAN single point with band energies (12 atoms, 1,224 k-points, bands at 251 k-points, spin-polarised): 19 s on one H100 GPU.", "r²SCAN single point with density of states (12 atoms, 150 k-points, 1,200-point k-mesh for the density of states, spin-polarised): 18 s on 16 vCPUs (AMD EPYC).", "r²SCAN+SOC single point with density of states (12 atoms, 150 k-points, 1,200-point k-mesh for the density of states): 3.0 min on 16 vCPUs (AMD EPYC).", "Together these used 3.6 vCPU-hours and 2.1 min of an H100."]}}